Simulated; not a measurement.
{"property": "core-level binding energies and their shifts (XPS)", "surface": "bare GaAs(110)", "species": "What this step leaves on the surface.", "step": "Dissociative adsorption, on bare GaAs(110): H₂ dissociates at a bond to H", "equation": "H₂ → H* + H*", "notation": "A star marks what is bound to the surface.", "molecules": ["H₂, hydrogen"], "structure_from": "r²SCAN+rVV10 in our DFT code relaxed it, after a search with a learned potential. In that functional the step's energy is -0.17 eV, where a negative one is downhill. That doesn't show that the step occurs, and the product may have lower forms.", "series": ["Core levels after a step on several surfaces: H₂ dissociates at a bond to H, changing the surface", "Core levels after a step on bare GaAs(110): HY dissociates at a bond to H, changing the molecule HY"], "slab": "The slab was cut from the bulk crystal, with 5 atomic layers and a bare, relaxed back. The lowest 2 are held. Here its cell has 30 Ga, 30 As and 2 H in all, on 1.35 nm², which makes 0.74 of the added species per nm².", "definition": "A binding energy is the energy that takes one electron out of that atom's core shell, with the other electrons relaxed and the nuclei held, as in the main line of an X-ray photoelectron spectrum (XPS). It counts from the clean face's vacuum level, with the substrate's own lines held where they are on the clean face, as spectra are aligned in practice. A measured spectrum counts from the sample's Fermi level, and so lies several eV lower, so it's the distances between the lines here, the substrate's included, that compare with one. A shift is this line less the other, so that a positive one is a higher binding energy. Its initial-state part is the change in the depth of the shell's Kohn–Sham level without a hole, and its final-state part is the rest, which is negative where the hole is better screened. Satellites, multiplets and vibrations are left out.", "method": "Plane-wave PAW DFT in VASP 6.6.1, in r²SCAN, HSE06 and PBEsol, all on that one structure, with a cutoff of 450 eV, real-space projectors, Gaussian smearing of 0.05 eV, a shifted 2×2 mesh, and the Coulomb kernel cut off across the vacuum. The PAW files are Ga_d, As_GW and H. Each energy is the difference of two self-consistent total energies, with and without the hole (ΔSCF). The hole is spherical and has no spin, and the rest of the core is frozen. The runs have no spin. The electron leaves the slab. Our own classical correction turns the thin slab, with a hole in every cell, into a thick solid with one hole. It treats the hole as a charge in a layered dielectric (after Komsa and Pasquarello, Phys. Rev. Lett. 110, 095505, 2013), whose permittivity is the slab's own answer to a field in r²SCAN. With a hole the bands' fillings are held, with few or no empty bands, so VASP's warnings of too few bands and of their order are expected. The energy is minimised until a step gains under 3 meV, or for at most 16 steps (twice, if those still gain over 30), in PBEsol from the ground state's orbitals, and then in each other functional from the last one's. That aims at the state which grows out of the ground state, though where the hole pulls an empty level down, electrons can drift into it. HSE06 took one point of that mesh, plus r²SCAN's change from there to the whole mesh. Charges are Bader's, from critic2, and count the hole's own. They're only a rough guide to a shift, since a hole makes its atom's basin swell, and the border between two atoms of one element moves easily. So a species' gain of Bader electrons overstates what the hole draws from the slab, most of all where its atom is bonded to the surface. A bond here is a distance within about 0.4 Å of the sum of two covalent radii.", "scale": "The calculation gives only differences, so each functional is made to match one measured line of each element, which no shift depends on: Ga 2p3/2 at 1116.4 eV from the Fermi level in gallium (as given by the X-Ray Data Booklet), with HSE06 made to match r²SCAN on GaMe3 gas instead; As 3d5/2 at 41.7 eV from the Fermi level in arsenic (as given by the X-Ray Data Booklet), with HSE06 made to match r²SCAN on AsH3 gas instead. ", "known_errors": "Our lab check was on bare and ended faces of Si, Ge, diamond and SiC, small organic molecules on Si and Ge, and bare III–V faces. r²SCAN missed 31 measured shifts between two lines of one element in one sample by 0.12 eV on average, or 25% of their mean size (HSE06 by 0.12 eV and PBEsol by 0.14 eV), and by 0.6 at most, and had the right sign in 24 of the 25 of 0.2 eV or more. It missed 6 distances between lines of unlike elements by 0.17 eV on average, or 0.06% (HSE06 by 0.16 eV and PBEsol by 0.24 eV), and by 0.3 at most. In a change of those from one species or surface to another it missed by 0.23 eV, or 25% of the changes' mean size. That met our own marks. It had no case like this one, with such a species on this sort of substrate, so these values' errors may be larger. The scale of Ga and As is set in a metallic crystal, and carries over to other materials less well. On such scales r²SCAN's binding energies of gases were off from measurements by -0.1 to +0.1 eV for Sn, -1.2 to -0.3 eV for Ti, -1.1 to -0.3 eV for Cr, +0.3 to +0.4 eV for Fe and +0.2 to +0.9 eV for Co (at most 0.3%), and no other element was tested. A distance between such a line and another element's has that error too, and shifts between like compounds should be surer. On the molecules by which we chose the PAW files, r²SCAN's shifts differed on average from those of all-electron PySCF, whose whole core relaxes, by 0.04 eV for Ga (2%; 4 molecules; 0.29 eV in the final-state part alone) and 0.07 eV for As (3%; 3 molecules; 0.03 eV in the final-state part alone). In tests on a few insulators and semiconductors, a line moved by 0.03 eV on average and 0.16 at most with the holes twice as far apart, at the same coverage (21 holes, in PBEsol); by 0.03 eV on average and 0.10 at most with a thicker slab (9 holes, in PBEsol); by 0.01 eV on average and 0.08 at most with a finer k-mesh (15 holes, in PBEsol); by 0.03 eV on average and 0.13 at most with a cutoff of 600 eV and exact projectors (9 holes, in r²SCAN). Between our thin slabs of one compound, the distance of the substrate's own lines from each other varies by up to about 0.4 eV (0.7 in SrTiO₃). No shift of a surface species from a free molecule was checked against measurements, and such a one also has the error of the face's vacuum level. The lines are for this coverage, and include the field of the species in the other cells. In three PBEsol tests outside metals, a quarter of the coverage moved a line by 0.14 to 0.37 eV, or 14 to 27% of the species' change to the vacuum level. A line also depends on its structure: bonds 0.02 Å shorter moved one molecule's Hf 4f by 0.22 eV.", "substrate": {"about": "Its own lines are of a hole on one atom near the clean slab's middle, which is only 4 Å under its outermost atoms, moved by their initial-state shifts to the mean of that element's atoms there.", "binding_energy_eV": {"Ga 2p3/2": {"r²SCAN": 1121.82, "HSE06": 1121.84, "PBEsol": 1121.66}, "As 3d5/2": {"r²SCAN": 45.7, "HSE06": 45.74, "PBEsol": 45.76}}, "electronic_permittivity_in_the_slab's_middle_in_r²SCAN": 11.8, "change_of_the_vacuum_level_from_the_clean_face's_in_r²SCAN_eV": -0.02}, "lines": [{"line": "Ga 2p3/2", "atom": "Ga1", "which_is": "surface Ga bonded to H and 3 As", "atoms_like_it_with_itself": 1, "bond_lengths_ang": {"H": [1.55], "As": [2.44, 2.46, 2.54]}, "height_over_the_clean_face's_outermost_heavy_atom_ang": -0.1, "binding_energy_eV": {"r²SCAN": 1121.6, "HSE06": 1121.59, "PBEsol": 1121.47}, "shifts": [{"from": "the substrate's own line", "eV": {"r²SCAN": -0.22, "HSE06": -0.24, "PBEsol": -0.19}, "initial-state_part_in_r²SCAN_eV": -0.5, "final-state_part_in_r²SCAN_eV": 0.28}], "in_r²SCAN": {"bader_charge_without_and_with_the_hole_e": [0.82, 0.82], "correction_for_the_hole's_images_already_included_eV": 2.06}}, {"line": "As 3d5/2", "atom": "As2", "which_is": "surface As bonded to H and 3 Ga", "atoms_like_it_with_itself": 1, "bond_lengths_ang": {"H": [1.51], "Ga": [2.43, 2.47, 2.54]}, "height_over_the_clean_face's_outermost_heavy_atom_ang": -0.4, "binding_energy_eV": {"r²SCAN": 46.39, "HSE06": 46.42, "PBEsol": 46.37}, "shifts": [{"from": "the substrate's own line", "eV": {"r²SCAN": 0.69, "HSE06": 0.68, "PBEsol": 0.61}, "initial-state_part_in_r²SCAN_eV": 0.27, "final-state_part_in_r²SCAN_eV": 0.42}], "in_r²SCAN": {"bader_charge_without_and_with_the_hole_e": [-0.29, -0.37], "correction_for_the_hole's_images_already_included_eV": 2.05}}], "agreement_of_the_functionals": {"shifts_whose_sign_they_agree_on": 2, "shifts_whose_sign_they_disagree_on": 0, "their_mean_span": "0.07 eV, or 15% of the shifts' mean size"}, "clean_face's_top_atoms'_binding_energies_in_r²SCAN_eV": ["As bonded to 3 Ga, 0.0 Å deep: 45.49", "Ga bonded to 3 As, 0.7 Å deep: 1122.11"], "structure": {"about": "In Å, with z along the outward normal. The atoms with lines are numbered, and the rest of the species and the slab's nearest atoms follow.", "cell_ang": [[11.98, 0.0, 0.0], [0.0, 11.295, 0.0], [0.0, 0.0, 20.0]], "atoms": ["Ga1 0.00 0.00 0.00", "As2 -2.15 1.34 -0.22", "H -2.35 2.29 0.94", "H -0.18 -0.90 1.25", "Ga -4.36 0.37 -0.54", "As 1.79 1.65 0.17", "As -0.19 -1.33 -2.06", "Ga -2.18 2.89 -2.13"]}, "run_times": ["the ground state of a slab in VASP, in PBEsol and then r²SCAN, with its answer to a field (62 atoms): 730 s on 16 vCPUs (AMD EPYC).", "the ground state of a slab in VASP, in PBEsol and then r²SCAN and then HSE06 (62 atoms): 952 s on 16 vCPUs (AMD EPYC).", "a core hole of a slab in VASP, in PBEsol and then r²SCAN, 2 runs (62 atoms): 321 to 388 s each on 16 vCPUs (Intel Xeon).", "a core hole of a slab in VASP, in PBEsol and then r²SCAN and then HSE06, 2 runs (62 atoms): 582 to 695 s each on 16 vCPUs (AMD EPYC, Intel Xeon)."]}